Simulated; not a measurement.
{"formula": "SrNiO3", "space_group": "P6_3mc", "property": "refractive index and optical absorption", "method": {"name": "r²SCAN+U by independent particles, moved to HSE06's gap, without excitons, local fields, phonons or spin–orbit coupling", "program": "dft", "known_error": "In our test on pyrite, in which so large a shift was set by d levels, this method put the edge of absorption over 1 eV too high."}, "notes": ["The onsets share the error of HSE06's gap. In our tests on eight compounds of Cr, Fe, Co or Ni without moments, HSE06's gap was always wider than the measured one, by 0.5 to 2.3 eV, about as much as it lay above plain r²SCAN's.", "The remaining notes are on the crystal's structure and ground state.", "In a compound of low-spin Fe, Co or Ni without moments, the gap in r²SCAN+U can be too wide as well as too narrow."], "caution": "Some of these results are doubtful; see the notes after them.", "structure": {"cell": {"a": 5.387, "c": 4.766}, "sites": [["Sr", "2b", "1/3", "2/3", 0], ["Ni", "2a", 0, 0, 0.1884], ["O", "6c", 0.1532, 0.8468, 0.4367]], "relaxed_in": "r²SCAN+U (U = 2.4 eV on Ni)", "starting_structure": "a calculated one from the Alexandria database"}, "values": {"refractive_index_at_long_wavelengths": 2.37, "electronic_permittivity": 5.61, "refractive_index_at_589_nm": 2.55, "refractive_index_at_589_nm_by_polarisation": {"across c": 2.44, "along c": 2.75}, "birefringence_at_long_wavelengths": 0.265, "birefringence_at_589_nm": 0.316, "abbe_number": 9.6, "onset_of_direct_absorption_at_1_per_μm_eV": 3.5, "onset_above_band_gap_eV": 0.44, "onset_of_direct_absorption_at_10_per_μm_eV": 3.69, "direct_absorption_at_589_nm_per_μm": 0, "efficiency_of_an_ideal_solar_cell_0.5_μm_thick_by_direct_absorption_percent": 1.2}, "ground_state": {"method": "r²SCAN+U", "program": "dft", "energy_above_hull_meV_per_atom": 16, "magnetic_order": "none"}, "notes_on_the_results": {"notes": ["The shift to HSE06's gap, of 1.26 eV, is probably set by d or f levels. It would then be false for the other transitions, and this spectrum far from the real one.", "Every transition is moved up by 1.26 eV, which makes the least direct gap 3.24 eV, as in HSE06. The band gap in HSE06 is 3.06 eV, and without phonons nothing is absorbed between the two.", "The transition across r²SCAN+U's least direct gap, at Γ, is forbidden or nearly so: its Kane energy 2|p|²/m is under 0.01 eV. The first transition at that point whose mean Kane energy is 1 eV or more lies 2.64 eV higher.", "The polarisations' onsets lie close together: their spread, from where one reaches 1 per μm to where all do, is 0.01 eV.", "Up to 10 eV, the mean ε₂, smoothed, has peaks of 18 at 4.0 eV and 9.0 at 5.2 eV.", "Sunlight (AM1.5G) offers 1.6 mA/cm² above the band gap of 3.06 eV, of which a film 500 nm thick on a mirror, with no reflection at its front, absorbs 0.5 by direct transitions. With only the radiative loss of a perfect absorber with that gap, a film's efficiency would be 1.2%.", "If this gap lies between the filled and the empty d levels of Ni, HSE06 may overstate it, since in pyrite it sets such levels over 1 eV farther apart than GW does (Zhang and Jiang, 2021, Front. Chem. 9, 747972). The onsets would then be too high, and the index too low.", "The remaining notes are on the crystal's structure and ground state.", "The crystal lies 16 meV per atom above another structure of this formula, one from our own calculations in space group Pnma."]}, "run_times": {"this_property": ["HSE06 single point with band energies (10 atoms, 5×5×5 k-mesh, bands at 2 k-points): 47 s on 16 vCPUs (AMD EPYC).", "r²SCAN+U single point with independent-particle optics, 2 runs (10 atoms, 392 k-points): 27 s (1 k-point for the optics, 35 empty bands) and 5.0 min (48 empty bands) on 4 vCPUs (AMD EPYC).", "Together these used 34 vCPU-minutes."]}}